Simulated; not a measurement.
{"formula": "CoHPO4·H2O", "space_group": "R-3", "property": "refractive index and optical absorption", "method": {"name": "r²SCAN+U by independent particles, moved to HSE06's gap, without excitons, local fields, phonons or spin–orbit coupling", "program": "dft", "known_error": "We have no test on magnets, and in our tests on 54 other crystals with direct gaps over 1.2 eV, it missed the refractive index measured below the gap by 3% on average."}, "notes": ["In a magnet one shift for all transitions is crude, and those within an ion's own shell, which colour many such crystals, are missing.", "The onsets share the error of HSE06's gap. In our tests on 44 magnetic insulators of 3d metals, HSE06 missed the measured gap, mostly an edge of absorption, by 0.7 eV on average, and was usually too wide.", "Coordinates of k are in the reciprocal axes of the conventional cell.", "The remaining notes are on the crystal's structure and ground state.", "In our tests on oxides, the gap in r²SCAN with a U missed measured ones by 0.5 eV on average, and was about as often too wide as too narrow.", "r²SCAN+U can choose the wrong magnetic order, or give one to a crystal that really has none."], "caution": "Some of these results are doubtful; see the notes after them.", "values": {"refractive_index_at_long_wavelengths": 1.62, "electronic_permittivity": 2.62, "refractive_index_at_589_nm": 1.63, "birefringence_at_long_wavelengths": 0.003, "birefringence_at_589_nm": 0.003, "abbe_number": 67, "onset_of_direct_absorption_at_1_per_μm_eV": 5.61, "onset_above_band_gap_eV": 0.76, "onset_of_direct_absorption_at_10_per_μm_eV": 7.34, "direct_absorption_at_589_nm_per_μm": 0, "efficiency_of_an_ideal_solar_cell_0.5_μm_thick_by_direct_absorption_percent": 0.0}, "structure": {"cell": {"a": 15.901, "c": 7.727}, "sites": [["Co", "18f", 0.0127, 0.2714, 0.188], ["H", "18f", 0.041, 0.8676, 0.3424], ["H", "18f", 0.0423, 0.8863, 1.006], ["H", "18f", 0.0374, 0.9038, 0.8131], ["P", "18f", 0.0682, 0.4937, 0.2449], ["O", "18f", 0.0001, 0.8576, 0.9056], ["O", "18f", 0.0043, 0.3861, 0.2911], ["O", "18f", 0.0246, 0.5543, 0.3092], ["O", "18f", 0.0308, 0.1646, 0.6803], ["O", "18f", 0.0837, 0.2416, 0.3856]], "relaxed_in": "r²SCAN+U (U = 2.3 eV on Co)", "starting_structure": "a measured one from the Crystallography Open Database"}, "ground_state": {"method": "r²SCAN+U", "program": "dft", "energy_above_hull_meV_per_atom": 0, "magnetic_order": "ferrimagnetic", "kind_of_order_is_decided_in_this_method": false}, "notes_on_the_results": {"notes": ["Every transition is moved up by 1.12 eV, which makes the least direct gap 4.86 eV, as in HSE06. That is also its band gap, to within 0.02 eV.", "The transition across r²SCAN+U's least direct gap, at a point near k = (0.17, 0.42, 0.14), is forbidden or nearly so: its Kane energy 2|p|²/m is under 0.01 eV. No transition at that point up to 3.0 eV higher has a mean Kane energy of 1 eV.", "Direct absorption that is under 1 per μm, but can still matter in a thick piece, begins at the least direct gap of 4.86 eV.", "Some polarisation reaches 1 per μm at 5.10 eV, but from 5.13 to 5.37 eV none does, and only at 5.95 eV do they all. By axis, it is first reached at 5.64 eV across c and 5.37 eV along c. In between, the strongest absorption falls back to 0.52 per μm, at 5.26 eV.", "A weaker band lies below the main absorption, and the onset at 1 per μm may be either's.", "The remaining notes are on the crystal's structure and ground state.", "The magnetic order is undecided, since the lowest states are too close to rank with confidence.", "The gap depends on the order: in r²SCAN+U and on the same k-points, another state, with opposed spins and no net moment, has a gap that is 0.09 eV wider."]}, "run_times": {"this_property": ["HSE06 single point with band energies (60 atoms, 3×3×3 k-mesh, bands at 10 k-points, spin-polarised): 3.4 min on 32 vCPUs (AMD EPYC).", "r²SCAN+U single point with independent-particle optics (60 atoms, 108 k-points, 338 bands, k·p interpolation between the k-points, spin-polarised): 7.3 min on 16 vCPUs (AMD EPYC).", "r²SCAN+U single point with independent-particle optics (60 atoms, 108 k-points, 1 k-point for the optics, 119 empty bands, spin-polarised): 8.8 min on 16 vCPUs (AMD EPYC).", "Together these used 6.1 vCPU-hours."]}}